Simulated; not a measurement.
{"formula": "La2Ti2O7", "space_group": "Cmc2_1", "property": "large polarons", "method": {"name": "r²SCAN, by Fröhlich's model and Feynman's solution of it, from the band masses, the Born charges and the vibrations at Γ", "program": "dft", "known_error": "In our tests on six simple semiconductors and halides, the electrons' coupling lay within 20% of the value that follows from measurements in five (listed by Devreese, arXiv:cond-mat/0004497) and was half of it in CuCl (whose measured phonon we took from memory), and holes, edges of d or f bands and compounds of Pb, Bi or Po weren't tested."}, "notes": ["Masses are in electron masses, at the polar phonons' energy from each band edge, and α is the Fröhlich coupling. The model leaves out short-range forces, which can trap a carrier whatever its α.", "Here k is in the reciprocal vectors of the cell that is given.", "The remaining notes are on the crystal's structure and ground state.", "A real form can lie above another if it is made at high pressure or temperature. DFT can also misrank two forms, as r²SCAN puts rutile above anatase, and hcp Co above bcc.", "In a wide-gap oxide of Ti, V, Nb, Ta, Mo or W, the gap in r²SCAN is typically 0 to 15% below the measured edge of absorption, by our tests."], "caution": "The crystal's structure or ground state is in some doubt; see the notes after the results.", "values": {"electron_frohlich_coupling": 3.93, "electron_polaron_binding_meV": 267, "electron_polaron_mass_m_e": 6.0, "hole_frohlich_coupling": null, "hole_polaron_binding_meV": null, "hole_polaron_mass_m_e": null, "mean_longitudinal_polar_phonon_meV": 66}, "structure": {"cell": {"a": 3.907, "b": 25.594, "c": 5.584}, "sites": [["La", "4a", 0, 0.0524, 0], ["La", "4a", 0, 0.2021, 0.4176], ["Ti", "4a", 0, 0.337, 0.4587], ["Ti", "4a", 0, 0.4391, 0.9979], ["O", "4a", 0, 0.0497, 0.5283], ["O", "4a", 0, 0.1535, 1.0007], ["O", "4a", 0, 0.2805, 0.6738], ["O", "4a", 0, 0.2977, 0.194], ["O", "4a", 0, 0.3829, 0.8102], ["O", "4a", 0, 0.4077, 0.3177], ["O", "4a", 0, 0.4889, 0.7384]], "relaxed_in": "r²SCAN", "starting_structure": "a calculated one from the Materials Project"}, "ground_state": {"method": "r²SCAN", "program": "dft", "energy_above_hull_meV_per_atom": 6, "magnetic_order": "none"}, "notes_on_the_results": {"notes": ["ε∞ is 5.15 and ε₀ is 58.8, and 1/ε∞ − 1/ε₀, as a mean over directions, is 0.177. The longitudinal polar modes that screen most lie between 29 and 101 meV. One mean stands for them only roughly.", "Electrons, at Γ: the conductivity mass is 2.0, and α uses ⟨√m⟩² = 2.1. Summed over the polar modes, α is 3.93, and with a mean phonon of 64 meV the length √(ħ/2mω) is 5.3 Å. The polaron is bound by 267 meV, and its mass is 6.0. With the band's anisotropy, the coupling adds to the polaron's mass, to first order, as α = 4.74 would in a round band. By direction and band, the masses run from about 0.86 to 6.1 or more, so one mass stands for them only roughly. So heavy a carrier, with so short a length, may really be a small polaron, which this model doesn't describe. The band is no ellipsoid, and by a rough estimate its warping could change the polaron's mass by a tenth to a fifth.", "Holes, at a point near k = (0.5, 0, 0.33): by our interpolation, one of their bands is flat, or curves the other way, in some direction, so no mass is given, and the model isn't applied.", "Each band within 0.12 eV of an edge is calculated out to 0.4 Å⁻¹ from it, and interpolated smoothly between the calculated directions. The conductivity mass is from the carriers' mean squared speed in those bands, by Boltzmann's weights. Their kT is set to two fifths of the phonons' energy, so that a parabolic band's current would be carried at that energy.", "For the coupling and the range of masses, a band is taken as a parabola in each direction, which understates α and the polaron's mass where it flattens further out. Where it doesn't reach the phonons' energy, the parabola is fitted where it comes nearest to that, and is rough. In the coupling, a split-off band counts by its Boltzmann factor at 300 K, or is left out if it's over 0.04 eV away and flat in some direction. A polaron's mass is the conductivity mass times the factor that Feynman's whole solution gives for the ellipsoid that best fits its band.", "The remaining notes are on the crystal's structure and ground state.", "The crystal lies 6 meV per atom above another structure of this formula, a measured one (COD 1001022) in space group P2_1."]}, "run_times": {"this_property": ["r²SCAN DFPT Γ-point phonons, permittivity and Born charges with their ground state (22 atoms, 40 k-points, 120-point k-mesh for the field's response in a reduced basis): 14 min on 16 vCPUs (AMD EPYC).", "r²SCAN single point with band energies, 2 runs (22 atoms, 40 k-points): 22 s (bands at 56 k-points) and 53 s (bands at 197 k-points) on 16 vCPUs (AMD EPYC).", "r²SCAN single point with band energies, 4 runs (22 atoms, 40 k-points): from 22 s (bands at 1 k-point) to 4.0 min (bands at 197 k-points) on 4 vCPUs (Intel Xeon), summing to 5.3 min.", "Together these used 4.5 vCPU-hours."]}}